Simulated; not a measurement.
{"formula": "Ga(NH3)F3", "space_group": "Aem2", "property": "phonon spectrum", "method": {"name": "harmonic phonons by finite displacements in r²SCAN+rVV10", "program": "Our DFT code for the forces and phonopy 4.13 for the interpolation, with our own scripts for the force constants and sums", "known_error": "In our tests of r²SCAN, 11 of 136 crystals with a measured structure had an imaginary mode, and in 7 crystals whose lowest mode was at 20i to 73i cm⁻¹, VASP's lay within 9 cm⁻¹ of it."}, "notes": ["The force constants are from frozen waves at 6 distinct wavevectors, on a superlattice that is at least 10 Å across.", "The LO–TO splitting is from Born charges and ε∞ found by perturbation theory in our DFT code with r²SCAN.", "The optical frequencies at Γ are without the shift of the longitudinal modes.", "The zone's boundary is listed only where a wave doubles the cell.", "The dispersion's lines are in the reciprocal axes of the conventional cell, and run from Γ up to the wave that doubles the primitive cell. A point with * is interpolated, which is least sure for the lowest branches, and can make a real mode imaginary. At ζ = 0 the longitudinal modes have their shift for that direction.", "A negative frequency is an imaginary one.", "Wavevectors q are in the reciprocal axes of the conventional cell.", "The remaining notes are on the crystal's structure and ground state.", "The gap in r²SCAN+rVV10 is typically 20 to 30% too narrow, by our tests."], "caution": "Some of these results are doubtful; see the notes after them.", "values": {"has_imaginary_modes": true, "most_imaginary_frequency_cm-1": -57, "most_imaginary_at": "Γ", "highest_frequency_cm-1": 3481, "optical_frequencies_at_gamma_cm-1": [-57, 95, 126, 152, 155, 155, 165, 184, 193, 195, 223, 242, 263, 267, 273, 279, 282, 312, 321, 335, 358, 416, 416, 499, 512, 513, 548, 551, 618, 796, 808, 820, 847, 1346, 1378, 1619, 1625, 1643, 1706, 3343, 3356, 3424, 3446, 3452, 3458], "highest_longitudinal_frequency_at_gamma_cm-1": 3475, "frequencies_at_zone_boundary_cm-1": {"q = (0, 0, 1)": [-56, 70, 72, 72, 113, 143, 159, 162, 174, 178, 189, 192, 205, 212, 217, 257, 262, 270, 282, 318, 320, 334, 334, 355, 412, 416, 474, 515, 516, 552, 602, 616, 794, 807, 828, 829, 1346, 1404, 1621, 1625, 1644, 1708, 3342, 3366, 3427, 3446, 3452, 3458], "q = (1/2, 0, 0)": [77, 93, 100, 104, 135, 143, 144, 166, 172, 177, 198, 207, 208, 223, 228, 232, 261, 266, 268, 275, 309, 311, 320, 383, 456, 456, 457, 483, 546, 552, 600, 626, 817, 817, 821, 826, 1357, 1367, 1631, 1639, 1642, 1692, 3349, 3360, 3421, 3452, 3458, 3462], "q = (1/2, 0, 1)": [79, 91, 93, 98, 116, 128, 175, 175, 186, 189, 199, 206, 218, 229, 240, 246, 262, 269, 270, 273, 299, 311, 313, 379, 426, 433, 459, 485, 563, 564, 592, 605, 807, 811, 813, 833, 1362, 1376, 1632, 1638, 1641, 1694, 3345, 3363, 3421, 3452, 3456, 3458], "q = (0, 1/2, 1/2)": [81, 81, 105, 105, 125, 125, 178, 178, 189, 189, 199, 199, 220, 220, 242, 242, 253, 253, 293, 293, 309, 309, 342, 342, 442, 442, 473, 473, 559, 559, 603, 603, 811, 811, 828, 828, 1366, 1366, 1619, 1619, 1678, 1678, 3349, 3349, 3425, 3425, 3476, 3476], "q = (1/2, 1/2, 1/2)": [99, 99, 108, 108, 124, 124, 175, 175, 183, 183, 195, 195, 216, 216, 239, 239, 258, 258, 283, 283, 335, 335, 346, 346, 428, 428, 509, 509, 558, 558, 575, 575, 789, 789, 846, 846, 1363, 1363, 1621, 1621, 1678, 1678, 3352, 3352, 3423, 3423, 3477, 3477]}, "dispersion_cm-1": {"(ζ, 0, 0)": {"ζ = 0": [-57, 0, 0, 0, 95, 126, 152, 155, 155, 167, 184, 193, 223, 224, 242, 263, 270, 273, 282, 312, 321, 322, 335, 358, 416, 417, 499, 512, 548, 551, 593, 626, 796, 820, 822, 847, 1347, 1378, 1619, 1625, 1651, 1706, 3349, 3356, 3424, 3452, 3458, 3461], "ζ = 1/4*": [42, 47, 69, 86, 117, 132, 146, 156, 167, 177, 180, 190, 222, 230, 234, 257, 260, 266, 276, 296, 316, 320, 321, 374, 429, 432, 486, 502, 547, 552, 597, 626, 802, 818, 824, 838, 1351, 1374, 1623, 1633, 1647, 1700, 3349, 3358, 3422, 3452, 3458, 3461], "ζ = 1/2": [77, 93, 100, 104, 135, 143, 144, 166, 172, 177, 198, 207, 208, 223, 228, 232, 261, 266, 268, 275, 309, 311, 320, 383, 456, 456, 457, 483, 546, 552, 600, 626, 817, 817, 821, 826, 1357, 1367, 1631, 1639, 1642, 1692, 3349, 3360, 3421, 3452, 3458, 3462]}, "(0, ζ, 0)": {"ζ = 0": [-56, 0, 0, 0, 95, 126, 152, 155, 155, 165, 189, 193, 195, 242, 263, 267, 273, 279, 282, 306, 312, 321, 335, 358, 416, 416, 499, 513, 548, 551, 601, 618, 808, 816, 820, 847, 1346, 1378, 1619, 1633, 1643, 1706, 3343, 3356, 3424, 3446, 3458, 3475], "ζ = 1/2*": [81, 90, 103, 105, 109, 145, 164, 176, 179, 192, 204, 206, 221, 222, 238, 250, 250, 258, 282, 300, 307, 310, 339, 343, 435, 452, 472, 474, 552, 562, 597, 611, 808, 815, 827, 829, 1362, 1370, 1619, 1620, 1677, 1679, 3348, 3350, 3425, 3425, 3474, 3480], "ζ = 1": [-56, 70, 72, 72, 113, 143, 159, 162, 174, 178, 189, 192, 205, 212, 217, 257, 262, 270, 282, 318, 320, 334, 334, 355, 412, 416, 474, 515, 516, 552, 602, 616, 794, 807, 828, 829, 1346, 1404, 1621, 1625, 1644, 1708, 3342, 3366, 3427, 3446, 3452, 3458]}, "(0, 0, ζ)": {"ζ = 0": [-57, 0, 0, 0, 96, 126, 152, 155, 155, 165, 184, 193, 195, 223, 256, 263, 267, 279, 282, 301, 312, 335, 340, 358, 416, 416, 512, 513, 514, 548, 581, 618, 796, 808, 820, 847, 1346, 1401, 1619, 1625, 1643, 1706, 3343, 3365, 3427, 3446, 3452, 3458], "ζ = 1/2*": [-56, 50, 50, 77, 93, 118, 155, 157, 168, 181, 183, 194, 196, 219, 235, 261, 266, 274, 283, 310, 315, 334, 338, 356, 414, 416, 493, 513, 515, 550, 594, 617, 795, 807, 824, 838, 1346, 1402, 1620, 1625, 1644, 1707, 3342, 3366, 3427, 3446, 3452, 3458], "ζ = 1": [-56, 70, 72, 72, 113, 143, 159, 162, 174, 178, 189, 192, 205, 212, 217, 257, 262, 270, 282, 318, 320, 334, 334, 355, 412, 416, 474, 515, 516, 552, 602, 616, 794, 807, 828, 829, 1346, 1404, 1621, 1625, 1644, 1708, 3342, 3366, 3427, 3446, 3452, 3458]}}, "density_of_states": {"bin_width_cm-1": 200, "percent_of_modes": [23, 27, 15, 3, 7, 0, 4, 0, 8, 0, 0, 0, 0, 0, 0, 0, 4, 8], "percent_imaginary": 0.3}, "mean_frequency_cm-1": null, "zero_point_energy_meV_per_atom": null, "vibrational_entropy_J_per_K_mol_atoms": null, "isochoric_heat_capacity_J_per_K_mol_atoms": null}, "structure": {"cell": {"a": 5.416, "b": 5.428, "c": 9.566}, "sites": [["Ga", "4c", 0.2514, 0.25, 0], ["N", "4c", 0.2022, 0.25, 0.2038], ["H", "4c", 0.0198, 0.25, 0.2319], ["H", "8d", 0.2813, 0.0981, 0.2481], ["F", "4a", 0, 0, 0.4765], ["F", "4b", 0.5, 0, 0.0175], ["F", "4c", 0.2951, 0.25, 0.8087]], "relaxed_in": "r²SCAN+rVV10", "starting_structure": "a measured one from the Crystallography Open Database"}, "ground_state": {"method": "r²SCAN+rVV10", "program": "our DFT code", "energy_above_hull_meV_per_atom": 0, "magnetic_order": "none"}, "notes_on_the_results": {"notes": ["There are imaginary modes at 2 of the 6 wavevectors that were calculated. The lowest calculated mode is 57i cm⁻¹ at Γ. It has 100% of its kinetic energy on F. F moves furthest. So the crystal would distort at 0 K, unless zero-point motion prevents it. Heat can make such a structure stable, which harmonic phonons can't show.", "The sums over the modes don't count as values, since they need every mode to be real. With every imaginary mode, which is 0.3% of all, taken as a real one of the same size, the sums over the zone give a mean frequency of 880 cm⁻¹, a zero-point energy of 163.7 meV per atom, and at 298 K an entropy of 15.8 and a heat capacity of 14.6 J/(K·mol of atoms). The lowest gap in the spectrum runs from 383 to 412 cm⁻¹."]}, "run_times": {"this_property": ["Our DFT code, r²SCAN+rVV10 single point (16 atoms, 128 k-points): 20 s on 4 vCPUs (AMD EPYC).", "Our DFT code, r²SCAN+rVV10 single point, 124 runs: from 5 s (16 atoms, 128 k-points) to 18 s (32 atoms, 64 k-points) on 16 vCPUs, summing to 23 min.", "Our DFT code, r²SCAN DFPT permittivity and Born charges with their ground state (16 atoms, 72 k-points, further k-points of its own for the field's response): 9 s on 16 vCPUs (AMD EPYC).", "phonopy, phonon spectrum and thermal properties from given force constants (16 atoms): 6 s on 4 vCPUs (AMD EPYC).", "phonopy, phonon density of states from given force constants (16 atoms): 3 s on 4 vCPUs (AMD EPYC).", "phonopy, phonon dispersion from given force constants (16 atoms): 2 s on 4 vCPUs (AMD EPYC).", "Together these used 6.1 vCPU-hours."]}}